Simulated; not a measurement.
{"formula": "BN", "space_group": "P6_3/mmc", "property": "point defect", "of": {"defect": "As on N's site"}, "method": {"name": "r²SCAN+rVV10 supercell at one k-point, searched from several starting structures in PBEsol, corrected for its size, and set against HSE06's band edges, with the energies of the states that are stable or nearly so from a larger supercell of 200 atoms", "program": "VASP 6.6.1, with our DFT code for the band edges and the permittivity, and pydefect 0.10.1 for the correction", "known_error": "This sort of defect wasn't checked systematically, but donors' levels deeper than 0.1 eV were 0.4 eV from measured ones on average, and anion vacancies' 0.6 eV, and localised holes were up to 0.8 eV too deep; formation energies were 0.5 eV off for Schottky and Frenkel pairs, nearly all in halides, and a like calculation of neutral oxygen vacancies was 0.8 eV off; those tests had no larger supercell."}, "notes": ["Charges from +2 to −2 were calculated, in a supercell of 96 atoms whose images lie 9.9 Å apart. There, at one mean-value k-point, away from Γ, VASP relaxed 14 defect structures with PBEsol, and then, with r²SCAN+rVV10, the best at each charge that the defect held. A relaxation stops, often at its first step in the second functional, once it is predicted to gain under 4 meV more in the first or 8 meV in the second, and that gain is counted. One that runs out of steps may have up to 50 meV left. The size correction (after Kumagai and Oba) uses a static permittivity of 3.2 to 6.3 by axis.", "The remaining notes are on the crystal's structure and ground state.", "The gap in r²SCAN+rVV10 is typically 20 to 30% too narrow, by our tests."], "caution": "Some of these results are doubtful; see the notes after them.", "structure": {"cell": {"a": 2.501, "c": 6.526}, "sites": [["B", "2c", "1/3", "2/3", 0.25], ["N", "2d", "1/3", "2/3", 0.75]], "relaxed_in": "r²SCAN+rVV10", "starting_structure": "a measured one from the Crystallography Open Database"}, "values": {"host_band_gap_eV": 5.52, "stable_charges": [1, 0, -1], "further_charges_may_be_stable": true, "transition_levels": [{"charges": "+1/0", "above_valence_band_eV": 0.8, "below_conduction_band_eV": 4.72, "kind": "hole localised at the defect"}, {"charges": "0/-1", "above_valence_band_eV": 4.94, "below_conduction_band_eV": 0.58}], "formation_energy_with_fermi_level_at_valence_band_top_eV": {"+1": 3.4, "0": 4.19, "-1": 9.13, "-2": 14.66}, "formation_energy_with_fermi_level_in_mid_gap_eV": 4.19, "growth_for_these_energies": {"favours_the_defect": "most", "chemical_potentials_from_elements_at_0_K_eV": {"As": 0.0, "N": -2.57}, "in_equilibrium_with": ["elemental As", "solid B₆As from the Materials Project"]}, "unpaired_electrons": {"+1": 1, "0": 0, "-1": 1}}, "ground_state": {"method": "r²SCAN+rVV10", "program": "our DFT code", "energy_above_hull_meV_per_atom": 0, "magnetic_order": "none"}, "notes_on_the_results": {"notes": ["Aligned by the mean electrostatic potential, HSE06's valence-band top lies 0.54 eV below r²SCAN+rVV10's, and its conduction-band bottom 0.23 eV above r²SCAN+rVV10's, whose gap is 4.76 eV with the supercell's settings. Unless it is said below, a deep level stays put while those edges move, so its depth changes by that edge's shift.", "With r²SCAN+rVV10, VASP also relaxed the states that are stable or nearly so in a larger supercell, of 200 atoms whose images lie 12.5 Å apart, and corrected them likewise. That changed their energies by +0.13 eV at +2, −0.09 eV at +1, −0.08 eV at +1 with the hole trapped, −0.12 eV at 0, −0.14 eV at −1 and −0.22 eV at −2. Left free in that cell, the defect and its images dragged whole layers along, by 0.4 Å at a charge of +2, as one defect in a large crystal couldn't. So that change is from a second relaxation, with the mean position of each layer's distant atoms held in its plane, which ended 0.41 eV higher. In a large crystal the layers' shear near the defect might regain part of that. In the first supercell the layers slid too, at a charge of +2, so the change there includes undoing that, and any structure that is described for such a charge has that slide. The results include those changes, while the structures, the relaxation that follows a capture and the energy of any state that wasn't run there are the first cell's. Counting from the valence-band top, the first cell alone gave (+1/0) at 0.84 eV; (0/−1) at 4.96 eV. A still larger cell might move the formation energy by up to as much again, either way.", "At the level (+1/0) the hole is localised on a single As (one with 3 B neighbours). Its energy is taken from the orbital that it empties, in the distorted cell with that orbital filled, since r²SCAN would spread it out, and moves with the valence-band top from r²SCAN to HSE06.", "At a charge of 0, it has 3 B at 1.90 Å, where N had 3 B at 1.44 Å, and lies 1.0 Å off the site. At a charge of −1, with one unpaired electron and 54% of the atoms' spin on four B, it has 4 B at 1.92 to 2.28 Å, where N had 3 B at 1.44 Å, and lies 1.2 Å off the site. At a charge of +1 the defect has the localised hole. 43% of its orbital is on one As, with 21% in all on three N nearby. The As's 3 bonds to B, of 1.90 Å, lengthen by 0.02 Å.", "At a charge of +2 it or the atoms near it can rearrange, but the best such structure that was found seems to miss being stable by 0.45 eV (which isn't settled) where it comes nearest: it has 3 B at 1.94 Å and 1 N at 2.01 Å, where N had 3 B at 1.44 Å, and lies 1.3 Å off the site.", "The following capture's numbers are only for information, and aren't settled, since the carrier is loosely trapped, and in GaN such a one's emission came out 0.8 eV too low. At a charge of +1 the defect can capture an electron from the conduction-band bottom, which frees 4.72 eV. The atoms then move, by 2.1 amu^½ Å in mass-weighted distance, and give 0.54 eV to phonons, so the emission peaks at 4.18 eV. Of that relaxation, 0.13 eV is the correction for the cell's size, mostly for the ions' polarisation beyond it. The motion and its forces are only those within the cell. By the forces that set off that motion, the phonons' mean energy is 103 meV, and so the Huang–Rhys factor is 5.2. That makes the band 0.55 eV wide at half its height in the cold, and 0.56 eV at 300 K. The two states' parabolas cross 8.2 eV up, which is the classical barrier to capture without light. Any error in HSE06's gap passes into these energies.", "At a charge of −2 at least one starting structure didn't settle, or rearranged the whole cell, and is left out.", "This method gives each carrier all of its band edge's move from r²SCAN to HSE06, or none of it, though a carrier may really take a part. Carriers that several atoms near the defect share, or that spread widely only in the larger supercell, are given none, which may leave the calculated state too low at a charge of +2. So the energy at a charge of +2 turns on that, and isn't settled.", "These numbers aren't settled, and are only for information. With the Fermi level at the valence-band top, the formation energy came out at 3.84 eV at a charge of +2.", "N₂ is taken as no richer than at 1000 K and 1 bar, and all else is at 0 K. The supercell's shape and volume were held, and the strain around this As reaches its images, so the formation energies may be too high or too low.", "In GaN, two holes that spread as far over their neighbours as this one still came out about 0.2 eV too deep in the larger supercell. An electron that might trap itself beside it wasn't sought. Only the nearest neighbours are listed, so longer bonds may be left out. HSE06 often makes so wide a gap too narrow, by a few tenths of an eV or, in the widest, by over 2 eV, so levels may lie further from one edge or both than is given, and one just inside the true gap may be missed. The edges' error also passes into the formation energies of charged states, and of those with a shallow or localised carrier.", "The functionals r²SCAN+rVV10, HSE06 and DD-RSH-CAM agree that this defect can turn positive (a donor level) or negative (an acceptor level), but not on its charges: in r²SCAN+rVV10 and HSE06 it is stable at a charge of +1, 0 and −1; in DD-RSH-CAM at +2, +1, 0, −1 and −2. A level counts here however deep it is, and needn't dope the crystal. Further charges may be stable in each. Of the levels that can be compared, (+1/0) differs most: r²SCAN+rVV10, HSE06 and DD-RSH-CAM put it 14%, 11% and 18% of the way up their gaps, and differ by 7% of the gap. These results aren't independent: each hybrid starts from r²SCAN+rVV10's structures and spins and tries no other charge, and r²SCAN+rVV10 takes HSE06's band edges."]}, "run_times": {"this_property": ["Our DFT code, r²SCAN single point, 2 runs (4 atoms): 3 s (324 k-points) and 7 s (1,350 k-points) on 4 vCPUs.", "Our DFT code, r²SCAN single point with band energies, 4 runs (4 atoms): from 2 s (720 k-points, bands at 4 k-points) to 4 s (324 k-points, bands at 140 k-points) on 4 vCPUs, summing to 12 s.", "Our DFT code, HSE06 single point with band energies (4 atoms, 192 k-points, bands at 6 k-points): 12 s on 16 vCPUs (AMD EPYC).", "Our DFT code, r²SCAN DFPT Γ-point phonons, permittivity and Born charges with their ground state (4 atoms, 324 k-points, further k-points of its own for the field's response): 8 s on 4 vCPUs (Intel Xeon 6975P-C).", "pydefect, finite-size charge corrections, 25 runs: 2 to 7 s each on 4 vCPUs, summing to 66 s.", "Its runs, timed or not, include those on the perfect crystal, and any on an element, but not those behind its hull of competing phases."]}}